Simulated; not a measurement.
{"formula": "Ti0.5In1.5O3", "space_group": "C2/c", "property": "random alloy", "of": {"alloy": "(Ti1-xInx)2O3", "x": 0.75}, "method": {"name": "r²SCAN+U (U = 1.4 eV on Ti) on a special quasirandom cell of 60 atoms, at 0 K and without the entropy of mixing", "program": "The DFT code, and icet 4.0 for the arrangement", "known_error": "We have no test on such alloys, and in our tests on eight alloys of two metals, the mixing energy missed the measured or fitted one by 17 meV per atom on average, and by 48 in Cu–Au."}, "notes": ["r²SCAN+U can choose the wrong magnetic order for an end member, or give one to a crystal that really has none.", "The distances are means over each shared site's 6 nearest atoms.", "The formation energy is relative to tetragonal In, Ti's fitted energy and O₂'s fitted energy.", "The TiO₂ on the hull lies 8 meV per atom below its usual form, which is in space group P4_2/mnm (COD 9001681)."], "caution": "Some of these results are doubtful; see the notes after them.", "values": {"mixing_energy_meV_per_atom": 21.2, "interaction_parameter_eV_per_shared_site": 0.282, "formation_energy_eV_per_atom": -2.201, "net_spin_moment_μB_per_atom": null, "mean_sizes_of_spin_moments_in_atomic_spheres_μB": {"Ti": 0.57}, "density_g_per_cm3": 6.57, "volume_Å3_per_atom": 12.33, "volume_above_vegards_law_percent": 0.6, "mean_nearest_neighbour_distances_Å": {"Ti–O": 2.09, "In–O": 2.2}}, "structure": {"cell": {"a": 9.431, "b": 5.437, "c": 5.758, "beta": 123.33}, "sites": [[{"Ti": 0.25, "In": 0.75}, "8f", 0.1074, 0.2488, 0.0707], ["O", "4e", 0, 0.0463, 0.25], ["O", "8f", 0.1493, 0.3997, 0.7493]], "relaxed_in": "r²SCAN+U", "starting_structure": "one between the relaxed Ti2O3 and In2O3, both begun in the structure of Ti2O3, which is a measured one from the Crystallography Open Database"}, "ground_state": {"method": "r²SCAN+U", "program": "dft", "energy_above_hull_meV_per_atom": 83}, "notes_on_the_results": {"notes": ["The cell has no gap in r²SCAN+U, so HSE06 wasn't run.", "Among measured and predicted phases the hull is of In2O3 (Ia-3), TiO2 (I4_1/amd) and InO (I4/mmm), and lies 62 meV per atom below the end members in this structure, from which the mixing energy is taken.", "The mixing energy takes the end members on the cell's own k-points, and would be 21.2 meV per atom with them on their usual meshes. In our tests on small cells of metals, the k-points left errors of up to 4 meV per atom in the mixing energy.", "The cell's spins were started in the antiferromagnetic order that was found for Ti2O3, with its ions' orbitals filled as in the end members. No other start was tried, so a lower state may exist, and a real alloy's spins may be disordered. The mixing energy is taken from each end member's own lowest state, which for In2O3 has no moments.", "The cell's net moment of 0.02 μB per atom doesn't count as a value, since it depends on how this one arrangement shares the atoms between the two directions of spin.", "The cell comes out as a metal with its U, which suits insulators: a U favours moments, and an order of charges or orbitals that would open a gap can be missed.", "A U can give moments to a compound with one d electron that really has none, as it does the metal SrVO₃, and VO₂, whose ions really pair. An end member here has similarly small moments, so the alloy's values may share that doubt.", "The structure is the supercell's average, in Ti2O3's symmetry, and the atoms lie up to 0.24 Å from its sites. A learned potential took the relaxation's first steps, and DFT finished it."]}, "run_times": {"this_property": ["r²SCAN+U single point, 10 runs (spin-polarised): from 7 s (10 atoms, 6×6×6 k-mesh, light settings) to 83 s (20 atoms, 108 k-points, light settings) on 4 vCPUs, summing to 5.6 min.", "r²SCAN+U search for the lowest filling of the orbitals, 6 runs (spin-polarised, light settings): from 10 s (20 atoms, 18 k-points) to 5.5 min (10 atoms, 3×3×3 k-mesh) on 4 vCPUs, summing to 14 min.", "r²SCAN+U single point, 39 runs: from 3 s (10 atoms, 5×5×5 k-mesh, light settings) to 3.0 min (20 atoms, 256 k-points, spin-polarised) on 4 vCPUs, summing to 17 min.", "r²SCAN+U single point, 2 runs (20 atoms, spin-polarised): 13 s (200 k-points) and 43 s (256 k-points) on 16 vCPUs (AMD EPYC).", "r²SCAN+U relaxation, 6 runs: from 6 s (10 atoms, 432 k-points, 7 steps) to 39 s (10 atoms, 336 k-points, spin-polarised, 2 steps) on 16 vCPUs, summing to 2.1 min.", "r²SCAN+U relaxation, 3 runs (spin-polarised): from 3 s (20 atoms, 90 k-points, 2 steps) to 6 s (20 atoms, 90 k-points, 14 steps) on one H100 GPU, summing to 13 s.", "r²SCAN+U relaxation, 14 runs: from 8 s (10 atoms, 108 k-points, spin-polarised, 7 steps) to 2.8 min (10 atoms, 180 k-points, spin-polarised, 11 steps) on 4 vCPUs, summing to 14 min.", "r²SCAN+U single point with band energies (20 atoms, 256 k-points, bands at 306 k-points, spin-polarised): 3.0 min on 16 vCPUs (Intel Xeon).", "r²SCAN+U single point with band energies, 2 runs (20 atoms, 256 k-points, spin-polarised): 53 s (bands at 30 k-points) and 85 s (bands at 41 k-points) on 4 vCPUs.", "The learned potential PET-MAD, first guess at the structure, which DFT may not use (20 atoms): 14 s on 4 vCPUs (AMD EPYC).", "r²SCAN single point, 3 runs (20 atoms): from 13 s (40 k-points, spin-polarised) to 24 s (450 k-points) on 16 vCPUs, summing to 51 s.", "r²SCAN single point (10 atoms, 7×7×7 k-mesh): 17 s on 4 vCPUs (Intel Xeon).", "r²SCAN relaxation, 4 runs (20 atoms): from 8 s (24 k-points, 2 steps) to 25 s (168 k-points, 2 steps) on 16 vCPUs (Intel Xeon), summing to 59 s.", "r²SCAN single point with band energies, 3 runs (10 atoms, 7×7×7 k-mesh): from 18 s (bands at 21 k-points) to 23 s (bands at 61 k-points) on 4 vCPUs (Intel Xeon), summing to 60 s.", "The learned potential PET-OMat, relaxations of the shaken end members, with the choice of their supercell (60 atoms): 35 s on 4 vCPUs (AMD EPYC).", "icet and the learned potential PET-OMat, search for a special quasirandom structure, and its relaxation to start DFT from (60 atoms): 36 s on 4 vCPUs (AMD EPYC).", "r²SCAN+U relaxation, unconverged (60 atoms, 3×3×3 k-mesh, spin-polarised, 6 steps): 6.5 min on 16 vCPUs (AMD EPYC).", "r²SCAN+U relaxation (60 atoms, 3×3×3 k-mesh, spin-polarised, 6 steps): 4.3 min on 16 vCPUs (Intel Xeon).", "r²SCAN+U single point, 3 runs (spin-polarised): from 1.9 min (20 atoms, 450 k-points) to 20 min (60 atoms, 150 k-points) on 16 vCPUs (Intel Xeon), summing to 32 min.", "Together these used 17 vCPU-hours and 13 s of an H100.", "Its runs, timed or not, include those on its pure end members."]}}